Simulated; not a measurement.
{"formula": "Co0.5Sc0.5Pt3", "space_group": "Pm-3m", "property": "random alloy", "of": {"alloy": "Co1-xScxPt3", "x": 0.5}, "method": {"name": "r²SCAN on a special quasirandom cell of 64 atoms, at 0 K and without the entropy of mixing", "program": "The DFT code, and icet 4.0 for the arrangement", "known_error": "We have no test on such alloys, and in our tests on eight alloys of two metals, the mixing energy missed the measured or fitted one by 17 meV per atom on average, and by 48 in Cu–Au."}, "notes": ["In our tests on metals, r²SCAN made strong magnets' moments 14% too large on average, and gave moments to many that have no magnetic order, which can also shift a mixing energy.", "Spin–orbit coupling is left out, though it is strong on Pt, and can change or remove the moments, and with them the order and any gap.", "The distances are means over each shared site's 12 nearest atoms.", "r²SCAN puts the magnetic metals Cr, Fe and Co too low in energy beside many of their compounds, so one that has been made can seem unstable, most of all where that element is among its competing phases. In our tests, the formation energies of CoSb, Co₂P, Zr₂Co, HfCo₂, FeGe, FeSi and Cr₃Si lay about 0.1 to 0.2 eV per atom above measured ones, but those of Pt's alloys with Cr or Fe (CrPt₃, FePt, FePt₃ and Fe₃Pt) lay about as far below."], "values": {"mixing_energy_meV_per_atom": 22.7, "interaction_parameter_eV_per_shared_site": 0.364, "formation_energy_eV_per_atom": -0.604, "net_spin_moment_μB_per_atom": 0.39, "mean_sizes_of_spin_moments_in_atomic_spheres_μB": {"Co": 2.34, "Pt": 0.16}, "density_g_per_cm3": 17.45, "volume_Å3_per_atom": 15.16, "volume_above_vegards_law_percent": 0.3, "mean_nearest_neighbour_distances_Å": {"Co–Pt": 2.76, "Sc–Pt": 2.8}}, "structure": {"cell": {"a": 3.928}, "sites": [[{"Co": 0.5, "Sc": 0.5}, "1a", 0, 0, 0], ["Pt", "3c", 0, 0.5, 0.5]], "relaxed_in": "r²SCAN", "starting_structure": "one between the relaxed CoPt3 and ScPt3, both begun in the structure of CoPt3, which is a measured one from the Crystallography Open Database"}, "ground_state": {"method": "r²SCAN", "program": "dft", "energy_above_hull_meV_per_atom": 23}, "notes_on_the_results": {"notes": ["The mixing energy takes the end members on their usual meshes, and would be 23.4 meV per atom with them on the cell's own k-points. In our tests on small cells of metals, the k-points left errors of up to 4 meV per atom in the mixing energy.", "The cell's spins were started in the ferromagnetic order that was found for CoPt3. No other start was tried, so a lower state may exist, and a real alloy's spins may be disordered. The mixing energy is taken from each end member's own lowest state, which for ScPt3 has no moments.", "The structure is the supercell's average, in CoPt3's symmetry, and the atoms lie up to 0.05 Å from its sites. A learned potential took the relaxation's first steps, and DFT finished it.", "The formation energy is relative to ferromagnetic fcc Co (lower in r²SCAN than its usual form), hcp Sc (ferromagnetic in r²SCAN, unlike the real metal; the moments lower that metal by about 40 meV per Sc atom) and fcc Pt."]}, "run_times": {"this_property": ["r²SCAN single point, 9 runs: from 4 s (4 atoms, 686 k-points, light settings) to 38 s (8 atoms, 810 k-points, spin-polarised) on 4 vCPUs, summing to 1.8 min.", "r²SCAN single point (16 atoms, 256 k-points, spin-polarised, light settings): 11 s on 16 vCPUs (AMD EPYC).", "r²SCAN relaxation (4 atoms, 686 k-points, spin-polarised, 4 steps): 11 s on 4 vCPUs (Intel Xeon).", "r²SCAN relaxation (4 atoms, 3,456 k-points, spin-polarised, 4 steps): 35 s on 16 vCPUs (AMD EPYC).", "r²SCAN single point (8 atoms, 810 k-points, spin-polarised): 58 s on 16 vCPUs (Intel Xeon).", "r²SCAN single point with band energies (4 atoms, 3,456 k-points, bands at 140 k-points, spin-polarised): 20 s on 4 vCPUs (Intel Xeon).", "r²SCAN single point with density of states (4 atoms, 2,916 k-points, spin-polarised): 11 s on 4 vCPUs (Intel Xeon).", "r²SCAN+SOC single point with density of states (4 atoms, 2,916 k-points): 83 s on 16 vCPUs (AMD EPYC).", "The learned potential PET-MAD, first guess at the structure, which DFT may not use (4 atoms): 9 s on 4 vCPUs (AMD EPYC).", "r²SCAN single point, 7 runs (4 atoms): from 4 s (686 k-points, light settings) to 13 s (2,000 k-points, spin-polarised) on 4 vCPUs (AMD EPYC), summing to 45 s.", "r²SCAN single point (64 atoms, 5×5×5 k-mesh, spin-polarised): 22 min on 16 vCPUs (AMD EPYC).", "r²SCAN relaxation, 3 runs (4 atoms, 5 steps): from 6 s (256 k-points) to 15 s (3,456 k-points) on 4 vCPUs (AMD EPYC), summing to 28 s.", "r²SCAN relaxation (64 atoms, 48 k-points, spin-polarised, 4 steps): 10 min on 16 vCPUs (AMD EPYC).", "r²SCAN single point with band energies (4 atoms, 686 k-points, bands at 140 k-points): 7 s on 4 vCPUs (AMD EPYC).", "The learned potential PET-OMat, relaxations of the shaken end members, with the choice of their supercell (64 atoms): 16 s on 4 vCPUs (AMD EPYC).", "icet and the learned potential PET-OMat, search for a special quasirandom structure, and its relaxation to start DFT from (64 atoms): 21 s on 4 vCPUs (AMD EPYC).", "Together these used 9.7 vCPU-hours.", "Of these, the runs added for a random alloy's supercell (methods run: r²SCAN, a learned potential) used 9.4 vCPU-hours.", "A calculation may also rest on runs that weren't added for it.", "Its runs, timed or not, include those on its pure end members."]}}